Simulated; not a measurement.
{"formula": "Ac5O4(SeO3)2Cl3", "space_group": "C2/m", "property": "electric field gradients and quadrupole couplings", "method": {"name": "r²SCAN", "program": "dft", "known_error": "In our tests on 74 crystals, 83 quadrupole couplings of various elements lay typically 10% from the measured ones, and within 25% four times in five, though small ones can be far off."}, "notes": ["The gradients are for atoms at rest. Vzz is the tensor's principal value of largest size. A coupling is the size of eQVzz/h, for the isotope's tabulated quadrupole moment Q (Stone, IAEA, INDC(NDS)-0833, 2021). A site's number counts its element's sites in the structure's order.", "The values leave out spin–orbit coupling.", "The remaining notes are on the crystal's structure and ground state.", "The gap in r²SCAN is typically 20 to 30% too narrow, by our tests."], "caution": "Some of these results are doubtful; see the notes after them.", "values": {"sites": {"Ac1": {"Vzz_1e21_V_per_m2": -26.5, "asymmetry": 0.26}, "Ac2": {"Vzz_1e21_V_per_m2": 17.6, "asymmetry": 0.69}, "Ac3": {"Vzz_1e21_V_per_m2": -28.9, "asymmetry": 0.65}, "Se": {"Vzz_1e21_V_per_m2": -36.3, "asymmetry": 0.1}, "Cl1": {"Vzz_1e21_V_per_m2": -3.29, "asymmetry": 1.0, "isotope": "35Cl", "quadrupole_coupling_size_MHz": 6.49, "highest_NQR_line_MHz": 3.75}, "Cl2": {"Vzz_1e21_V_per_m2": 1.34, "asymmetry": 0.74, "Vzz_axis": "along b", "isotope": "35Cl", "quadrupole_coupling_size_MHz": 2.64, "highest_NQR_line_MHz": 1.44}, "O1": {"Vzz_1e21_V_per_m2": 13.5, "asymmetry": 0.2, "isotope": "17O", "quadrupole_coupling_size_MHz": 8.36, "highest_NQR_line_MHz": 2.49}, "O2": {"Vzz_1e21_V_per_m2": 13.9, "asymmetry": 0.12, "isotope": "17O", "quadrupole_coupling_size_MHz": 8.62, "highest_NQR_line_MHz": 2.58}, "O3": {"Vzz_1e21_V_per_m2": -1.51, "asymmetry": 0.31, "isotope": "17O", "quadrupole_coupling_size_MHz": 0.934, "highest_NQR_line_MHz": 0.275}}}, "structure": {"cell": {"a": 13.44, "b": 5.83, "c": 9.952, "beta": 99.41}, "sites": [["Ac", "2a", 0, 0, 0], ["Ac", "4i", 0.3044, 0, 0.1174], ["Ac", "4i", 0.3633, 0, 0.7322], ["Se", "4i", 0.0547, 0, 0.6806], ["Cl", "2d", 0, 0.5, 0.5], ["Cl", "4i", 0.2052, 0, 0.3906], ["O", "4i", 0.1794, 0, 0.7389], ["O", "8j", 0.0228, 0.2256, 0.7782], ["O", "8j", 0.1541, 0.256, 0.069]], "relaxed_in": "r²SCAN", "starting_structure": "a guess, made by putting other elements into another crystal's structure, and relaxing or resizing it with learned potentials"}, "ground_state": {"method": "r²SCAN", "program": "dft", "energy_above_hull_meV_per_atom": 18, "magnetic_order": "none"}, "notes_on_the_results": {"notes": ["By Löwdin's projections, Cl1's p orbital along the axis of Vzz holds 1.87 electrons, and the two across it 1.84 each on average; Cl2's p orbital along the axis of Vzz holds 1.80 electrons, and the two across it 1.83 each on average. These counts move charge from anions to cations, so they compare only between sites with like neighbours, and to about 0.03 electron. In our tests an imbalance of under 0.2 electron followed the gradient poorly.", "We haven't compared a gradient at Ac1, Ac2 and Ac3 with measurement, so the known error doesn't cover it.", "Where the asymmetry is near 1, Vzz's sign and axis say little.", "The remaining notes are on the crystal's structure and ground state.", "The crystal's relaxation moved far from the starting structure."]}, "run_times": {"this_property": ["r²SCAN single point with electric field gradients (20 atoms, 108 k-points): 42 s on 16 vCPUs (Intel Xeon).", "r²SCAN single point (20 atoms, 108 k-points): 69 s on 16 vCPUs (Intel Xeon).", "Together these used 30 vCPU-minutes."]}}